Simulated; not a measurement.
{"formula": "Mg2Fe3Sb", "space_group": "R-3m", "property": "plasma frequency and Fermi velocity", "method": {"name": "r²SCAN", "program": "The DFT code and BoltzTraP2 26.3.1", "known_error": "In our tests on 28 metals, its plasma frequencies missed the measured ones by 13% in the median and were mostly too high, most of all in the magnets Fe and FeSn, at 1.7 and 2.6 times the measured."}, "notes": ["BoltzTraP2 interpolated the bands from 2128 irreducible k-points. The sums over the Fermi surface are at 300 K, without spin–orbit coupling. The plasma frequency is Drude's, unscreened. All electrons are taken to have one mean free path λ, which isn't calculated. Correlations that make electrons heavier are left out.", "These are the figures of the magnetic order that is given, and can change much with that order.", "The remaining notes are on the crystal's structure and ground state.", "r²SCAN puts the magnetic metals Cr, Fe and Co too low in energy beside many of their compounds, so one that has been made can seem unstable, most of all where that element is among its competing phases.", "r²SCAN can give a metal moments that are too large, or that the real one lacks, and can choose the wrong order."], "structure": {"cell": {"a": 5.152, "c": 12.735}, "sites": [["Mg", "6c", 0, 0, 0.3793], ["Fe", "9d", 0.5, 0, 0.5], ["Sb", "3a", 0, 0, 0]], "relaxed_in": "r²SCAN", "starting_structure": "a guess, made by putting other elements into a structure that a learned potential had relaxed, and scaling its cell"}, "values": {"plasma_frequency_eV": 2.6, "rms_fermi_velocity_1e5_m_per_s": 2.41, "resistivity_times_mean_free_path_1e-16_ohm_m2": 19.2, "lowest_plasma_frequency_eV": 2.5, "highest_plasma_frequency_eV": 2.65, "resistivity_times_mean_free_path_along_best_axis_1e-16_ohm_m2": 18.6, "resistivity_times_mean_free_path_along_worst_axis_1e-16_ohm_m2": 20.6}, "ground_state": {"method": "r²SCAN", "program": "dft", "energy_above_hull_meV_per_atom": 284, "magnetic_order": "antiferromagnetic"}, "notes_on_the_results": {"notes": ["The plasma frequency is 2.65 eV in the ab plane and 2.50 along c, with a root mean square of 2.60. On their own k-mesh, these sums have 0.72 states per eV and atom at the Fermi level.", "The resistivity times λ is 18.6 × 10⁻¹⁶ Ω m² in the ab plane and 20.6 along c, with a harmonic mean of 19.2."]}, "run_times": {"this_property": ["r²SCAN single point with band energies, 13 runs (12 atoms, 500 k-points, spin-polarised): from 20 s (bands at 132 k-points) to 41 s (bands at 320 k-points) on 16 vCPUs (AMD EPYC), summing to 7.1 min.", "BoltzTraP2, band interpolation and Boltzmann transport, 5 runs (12 atoms, 10 bands): from 4 s (50 irreducible k-points) to 36 s (2,128 irreducible k-points) on 4 vCPUs (AMD EPYC), summing to 58 s.", "Together these used 1.9 vCPU-hours."]}}